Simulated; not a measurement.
{"formula": "LaHfAu2Ga2", "space_group": "P-6m2", "property": "relaxed structure and formation energy", "method": {"name": "r²SCAN", "program": "our DFT code", "known_error": "On alloys and other crystals with few anions or none in our tests, it missed measured formation enthalpies by 0.05 eV per atom and volumes by 1.5% on average. Its competing phases and elements may have used any of our builds. Put on one zero, their energies agreed within 0.13 meV per atom in nine of ten, but about one magnetic run in fifty ended in another state."}, "notes": ["The values with spin–orbit coupling rest on a further run, with no atom moved and the spins started along c. All the others leave it out. In our tests on six compounds, our DFT code and VASP differed by 0.01 eV per atom on average in the coupling's effect on the formation energy.", "The hull is built from a list of measured and predicted phases of these elements, in the same method. Most of those were relaxed by a learned potential and then loosely by DFT, which in a few left the potential's cell as it was.", "In our tests the cohesive energies of 22 transition metals missed by 0.4 eV per atom on average, and a compound carries its elements' errors in proportion.", "The states at the Fermi level are averaged over about 0.1 eV.", "The formation energy is relative to double hcp La, hcp Hf, fcc Au and α-Ga.", "Our list of phases has no other structure of this formula, so none was compared."], "caution": "Some of these results are doubtful; see the notes after them.", "values": {"formation_energy_eV_per_atom": -0.733, "energy_above_hull_meV_per_atom": 14, "cohesive_energy_eV_per_atom": 4.54, "band_gap_eV": 0.0, "states_at_fermi_level_per_eV_per_atom": 0.47, "unenhanced_sommerfeld_coefficient_mJ_per_K2_per_mol_of_atoms": 1.1, "density_g_per_cm3": 11.24, "volume_Å3_per_atom": 20.95, "magnetic_order": "ferromagnetic", "kind_of_order_is_decided_in_this_method": true, "net_moment_μB_per_formula_unit": 0.74, "formation_energy_with_spin_orbit_eV_per_atom": -0.763, "band_gap_with_spin_orbit_eV": 0.0, "states_at_fermi_level_with_spin_orbit_per_eV_per_atom": 0.49, "dimensions_of_bonding": 3, "is_polar": false, "nearest_neighbours_Å": {"Au–Ga": 2.56, "Hf–Au": 2.96, "La–Ga": 3.37}, "neighbours": {"La": "6 Ga at 3.37 Å, 6 Au at 3.37 Å and 2 Hf at 3.68 Å", "Hf": "6 Au at 2.96 Å, 6 Ga at 2.97 Å and 2 La at 3.68 Å", "Au": "3 Ga at 2.56 Å, 3 Hf at 2.96 Å, 1 Au at 2.98 Å and 3 La at 3.37 Å", "Ga": "3 Au at 2.56 Å, 3 Hf at 2.97 Å, 1 Ga at 3.00 Å and 3 La at 3.37 Å"}, "lowest_mixture_of_other_formulas": [{"formula": "LaAuGa", "space_group": "Imm2", "share_of_atoms": 0.333, "formation_energy_eV_per_atom": -0.905, "structure_is_from": "Alexandria"}, {"formula": "LaAu2Ga2", "space_group": "P4/nmm", "share_of_atoms": 0.278, "formation_energy_eV_per_atom": -0.76, "structure_is_from": "Alexandria"}, {"formula": "HfGa", "space_group": "I4_1/amd", "share_of_atoms": 0.222, "formation_energy_eV_per_atom": -0.604, "structure_is_by_analogy": true}, {"formula": "HfAu2", "space_group": "I4/mmm", "share_of_atoms": 0.167, "formation_energy_eV_per_atom": -0.596, "structure_is_from": "the Materials Project"}], "energy_above_that_mixture_meV_per_atom": 14}, "structure": {"cell": {"a": 4.439, "c": 7.365}, "sites": [["La", "1a", 0, 0, 0], ["Hf", "1b", 0, 0, 0.5], ["Au", "2h", "1/3", "2/3", 0.2979], ["Ga", "2i", "2/3", "1/3", 0.2962]], "relaxed_in": "r²SCAN", "before_relaxation": {"source": "a calculated one from the Open Quantum Materials Database", "space_group": "P-6m2", "cell": {"a": 4.501, "c": 7.224}, "sites": [["La", "1a", 0, 0, 0], ["Hf", "1b", 0, 0, 0.5], ["Au", "2h", "1/3", "2/3", 0.2851], ["Ga", "2i", "2/3", "1/3", 0.3057]]}}, "notes_on_the_results": {"notes": ["DFT reaches this structure both by itself and after a learned potential has taken the relaxation's first steps. No distortion of lower symmetry was looked for, except any that an order of spins or orbitals brings, so the crystal may be unstable against one.", "The HfGa in the mixture lies 29 meV per atom below a measured form, which is in space group Pbcm (COD 1522450).", "DFT often gives a metal weak moments that the real one lacks, so this one's may not be real."]}, "run_times": {"relaxation_and_ground_state": ["The learned potential PET-MAD, first guess at the structure, which DFT may not use (6 atoms): 20 s on 4 vCPUs (AMD EPYC).", "Our DFT code, r²SCAN single point, 10 runs: from 7 s (6 atoms, 320 k-points, light settings) to 1.9 min (12 atoms, 160 k-points, spin-polarised, light settings) on 4 vCPUs (AMD EPYC), summing to 4.7 min.", "Our DFT code, r²SCAN single point, 3 runs (spin-polarised): from 25 s (12 atoms, 484 k-points) to 59 s (24 atoms, 80 k-points, light settings) on 16 vCPUs (AMD EPYC), summing to 2.3 min.", "Our DFT code, r²SCAN relaxation, 2 runs (spin-polarised): 19 s (6 atoms, 405 k-points, 7 steps) and 34 s (12 atoms, 243 k-points, 5 steps) on 16 vCPUs (AMD EPYC).", "Our DFT code, r²SCAN relaxation (6 atoms, 144 k-points, spin-polarised, 4 steps): 29 s on 4 vCPUs (AMD EPYC).", "Our DFT code, r²SCAN single point with band energies (6 atoms, 968 k-points, bands at 155 k-points, spin-polarised): 24 s on 16 vCPUs (AMD EPYC).", "Our DFT code, r²SCAN single point with density of states (6 atoms, 196 k-points, 1,568-point k-mesh for the density of states, spin-polarised): 29 s on 4 vCPUs (AMD EPYC).", "Our DFT code, r²SCAN+SOC single point with density of states (6 atoms, 196 k-points, 1,568-point k-mesh for the density of states): 33 s on 16 vCPUs (AMD EPYC).", "Together these used 89 vCPU-minutes."]}}